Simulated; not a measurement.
{"formula": "AgZnF3", "space_group": "Pm-3m", "property": "lattice thermal conductivity", "of": {"temperature_K": 300}, "method": {"name": "harmonic phonons by finite displacements in r²SCAN", "program": "Our DFT code for the forces and phonopy 4.13 for the interpolation, with our own scripts for the force constants and sums", "known_error": "In our tests of r²SCAN, 11 of 136 crystals with a measured structure had an imaginary mode, and in 7 crystals whose lowest mode was at 20i to 73i cm⁻¹, VASP's lay within 9 cm⁻¹ of it."}, "notes": ["The remaining notes are on the crystal's structure and ground state.", "A real form can lie above another if it is made at high pressure or temperature. DFT can also misrank two forms, as r²SCAN puts rutile above anatase, and hcp Co above bcc.", "r²SCAN puts Cu's and Ag's filled d levels too high, so such a compound's gap is typically 1 to 2 eV too narrow, and can close."], "caution": "Some of these results are doubtful; see the notes after them.", "values": {"conductivity_W_per_m_K": null}, "structure": {"cell": {"a": 3.984}, "sites": [["Ag", "1a", 0, 0, 0], ["Zn", "1b", 0.5, 0.5, 0.5], ["F", "3c", 0, 0.5, 0.5]], "relaxed_in": "r²SCAN", "starting_structure": "a calculated one from the Materials Project"}, "ground_state": {"method": "r²SCAN", "program": "our DFT code", "energy_above_hull_meV_per_atom": 33, "magnetic_order": "none"}, "notes_on_the_results": {"notes": ["No conductivity was calculated, since the Boltzmann equation needs every phonon to be real.", "There are imaginary modes at 4 of the 6 wavevectors that were calculated. The lowest calculated mode is 135i cm⁻¹ at R. It has 100% of its kinetic energy on F. F moves furthest. So the crystal would distort at 0 K, unless zero-point motion prevents it. Heat can make such a structure stable, which harmonic phonons can't show.", "The remaining notes are on the crystal's structure and ground state.", "The crystal lies 33 meV per atom above another structure of this formula, one built by analogy in space group R-3c."]}, "run_times": {"this_property": ["Our DFT code, r²SCAN single point, 5 runs (5 atoms, 8×8×8 k-mesh): 8 to 19 s each on 4 vCPUs (AMD EPYC), summing to 80 s.", "Our DFT code, r²SCAN single point, 11 runs: from 10 s to 20 s (both of those: 20 atoms, 128 k-points) on 16 vCPUs (AMD EPYC), summing to 2.5 min.", "Our DFT code, r²SCAN DFPT permittivity and Born charges with their ground state (5 atoms, 256 k-points, further k-points of its own for the field's response): 11 s on 4 vCPUs (AMD EPYC).", "phonopy, phonon spectrum and thermal properties from given force constants (5 atoms): 2 s on 4 vCPUs (AMD EPYC).", "phonopy, phonon density of states from given force constants (5 atoms): 2 s on 4 vCPUs (AMD EPYC).", "Together these used 47 vCPU-minutes."]}}